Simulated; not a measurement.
{"formula": "V3W(PO4)6", "space_group": "P1", "property": "piezoelectric response", "method": {"name": "r²SCAN+U (U = 1 eV on V and 3 eV on W), from the Berry phases and stresses of strained cells, the Born charges and the vibrations at Γ, at 0 K, with those charges from Berry phases, and with the electronic permittivity in HSE06, in its magnetic order", "program": "dft", "known_error": "In our tests of r²SCAN on three crystals like wurtzite, d₃₃ was 2 to 20% from the measured one, and a soft crystal's coefficients, or those whose electrons' and atoms' parts largely cancel, can be much further off; none of those tests was on a magnet."}, "notes": ["Perturbation theory here doesn't take r²SCAN with spin, so the electronic permittivity, on which k² and g rest in part, is HSE06's. In our tests HSE06's electronic permittivity was 5% below the measured one in MnO, and 7 to 25% below PBEsol+U's in four oxides.", "The coefficients are the independent ones of one domain, in Voigt's notation, with x along a and y in the plane of a and b. e is for a held strain, and d for a free crystal. Both change sign in the inverted crystal.", "The values leave out spin–orbit coupling.", "The remaining notes are on the crystal's structure and ground state.", "r²SCAN+U can choose the wrong magnetic order, or give one to a crystal that really has none.", "A U can give moments to a compound with one d electron that really has none, as it does the metal SrVO₃, and VO₂, whose ions really pair.", "With a U, an order of the d orbitals can distort a crystal far more than it really does."], "caution": "The crystal's structure or ground state is in some doubt; see the notes after the results.", "structure": {"cell": {"a": 8.383, "b": 8.405, "c": 8.706, "alpha": 90.58, "beta": 118.34, "gamma": 119.71}, "sites": [["V", "1a", 0, 0, 0], ["V", "1a", 0.0002, 0.4972, 0.5109], ["V", "1a", 0.5724, 0.28, 0.8621], ["W", "1a", 0.567, 0.7779, 0.3551], ["P", "1a", 0.0553, 0.3837, 0.1762], ["P", "1a", 0.0745, 0.1786, 0.691], ["P", "1a", 0.5014, 0.8866, 0.6927], ["P", "1a", 0.5037, 0.1099, 0.1779], ["P", "1a", 0.7863, 0.6042, 0.6864], ["P", "1a", 0.7931, 0.669, 0.1845], ["O", "1a", 0.0403, 0.1968, 0.1594], ["O", "1a", 0.0422, 0.1622, 0.8493], ["O", "1a", 0.0665, 0.4393, 0.35], ["O", "1a", 0.105, 0.3639, 0.6552], ["O", "1a", 0.26, 0.1659, 0.7202], ["O", "1a", 0.2818, 0.5495, 0.2097], ["O", "1a", 0.2929, 0.7285, 0.6717], ["O", "1a", 0.296, 0.0961, 0.1346], ["O", "1a", 0.4697, 0.9144, 0.2101], ["O", "1a", 0.4931, 0.8403, 0.5139], ["O", "1a", 0.5308, 0.0825, 0.7154], ["O", "1a", 0.534, 0.1202, 0.02], ["O", "1a", 0.6167, 0.446, 0.7135], ["O", "1a", 0.6269, 0.4756, 0.0274], ["O", "1a", 0.6432, 0.7212, 0.2014], ["O", "1a", 0.6523, 0.634, 0.5023], ["O", "1a", 0.6971, 0.8971, 0.8531], ["O", "1a", 0.699, 0.2684, 0.3568], ["O", "1a", 0.8569, 0.0033, 0.5124], ["O", "1a", 0.8855, 0.3908, 0.0074], ["O", "1a", 0.917, 0.5434, 0.6575], ["O", "1a", 0.9239, 0.6537, 0.369], ["O", "1a", 0.941, 0.8303, 0.1441], ["O", "1a", 0.948, 0.7963, 0.8371]], "relaxed_in": "r²SCAN+U (U = 1 eV on V and 3 eV on W)", "starting_structure": "a calculated one from the Materials Project"}, "values": {"largest_longitudinal_e_C_per_m2": 0.45, "largest_longitudinal_d_pC_per_N": 3.6, "largest_shear_d_pC_per_N": 7.3, "size_of_hydrostatic_d_pC_per_N": 3.5, "largest_longitudinal_g_mV_m_per_N": 27.2, "largest_thickness_coupling_k2_percent": 1.1, "largest_shear_thickness_coupling_k2_percent": 1.4, "largest_clamped_film_e31f_C_per_m2": 0.46, "largest_harvesting_figure_GPa": 2.0, "e_C_per_m2": {"e11": 0.45, "e12": -0.08, "e13": 0.16, "e14": 0.04, "e15": 0.01, "e16": 0.03, "e21": -0.11, "e22": 0.1, "e23": 0.12, "e24": -0.28, "e25": 0.27, "e26": 0.02, "e31": -0.05, "e32": -0.03, "e33": 0.01, "e34": -0.1, "e35": -0.03, "e36": 0.07}, "d_pC_per_N": {"d11": 3.6, "d12": -1.0, "d13": 0.7, "d14": -0.8, "d15": -0.1, "d16": 0.6, "d21": -0.8, "d22": -0.1, "d23": 2.0, "d24": -5.8, "d25": 5.9, "d26": -0.7, "d31": -0.2, "d32": -0.5, "d33": 0.6, "d34": -2.0, "d35": -0.7, "d36": 1.1}}, "ground_state": {"method": "r²SCAN+U", "program": "dft", "energy_above_hull_meV_per_atom": 1, "magnetic_order": "ferromagnetic", "kind_of_order_is_decided_in_this_method": false}, "notes_on_the_results": {"notes": ["Elastic constants, with the atoms free and no field: C₁₁ = 121, C₁₂ = 3.1, C₁₃ = 42.1, C₂₂ = 124, C₂₃ = 41.7, C₃₃ = 76.6, C₄₄ = 50.0, C₅₅ = 47.7 and C₆₆ = 58.5 GPa, among others.", "The longitudinal e is largest in size along (x, y, z) = (0.99, −0.08, −0.08), at +0.45 C/m². Of that, +0.01 comes from the electrons with the atoms held, and +0.44 from the atoms' shifts.", "A plate's most nearly longitudinal thickness vibration has a coupling k² of up to 1.1%, with the plate's normal along (x, y, z) = (−1.00, 0.00, 0.03). Along it, the static permittivity with the cell held is 16.2, and the stiffness against stretching is 120 GPa. A shear thickness vibration's k² is up to 1.4%, with the normal along (x, y, z) = (−0.63, 0.78, −0.04). Its motion is along (x, y, z) = (0.65, 0.62, −0.45), with an e of 0.35 C/m² in size and a stiffness at zero field of 66.2 GPa. The static permittivity along that normal is 14.6.", "In a film that its substrate holds in the plane, the transverse coefficient e₃₁,f, which is the charge on its faces for a stretch in the plane, is up to 0.46 C/m² in size, with the film's normal along (x, y, z) = (0.38, 0.92, 0.13). With that normal, e₃₁,f is +0.46 C/m² for a stretch along (x, y, z) = (0.57, −0.34, 0.75), against −0.18 for one across that. Of the +0.46, 0.00 comes from the electrons with the atoms held, and +0.46 from the atoms' shifts. The harvesting figure e₃₁,f²/ε is up to 2.0 GPa, with the normal along (x, y, z) = (0.38, 0.92, 0.08), where the film's relative permittivity is 11.8.", "In size, the largest longitudinal d is 3.6 pC/N, along (x, y, z) = (1.00, −0.04, −0.05). The largest voltage coefficient g of a plate with electrodes on its faces, which is d over the free crystal's permittivity, both along its normal, is 27.2 mV m/N, along (x, y, z) = (0.25, −0.79, 0.56). The largest shear coefficient of any cut is 7.3 pC/N in size, with the field along (x, y, z) = (0.35, 0.94, 0.06), and the shear in the plane normal to the field. The hydrostatic coefficient, which is the polarisation that an equal pressure on all sides gives, is 3.5 pC/N in size.", "For comparison, the crystal was relaxed again and calculated wholly in PBEsol, with a U of 2.4 eV on V and 6.2 eV on W. Its volume there is 1.1% larger. Its gap on the k-mesh is then 1.09 eV. That gives a largest longitudinal e of 0.47 C/m² and d of 4.1 pC/N. That relaxation, and any run in PBEsol with phonons or Berry phases, count in this record's times, but not in its values.", "The remaining notes are on the crystal's structure and ground state.", "The crystal's relaxation began in space group R3 with 34 atoms in the primitive cell, and didn't keep that symmetry."]}, "run_times": {"this_property": ["r²SCAN+U finite-difference Γ-point phonons with their ground state (34 atoms, 60 k-points, spin-polarised): 2.6 h on 16 vCPUs (AMD EPYC).", "r²SCAN+U single point with Berry-phase polarisation, 218 runs (34 atoms, spin-polarised): from 44 s (4×4×4 k-mesh) to 15 min (5×5×5 k-mesh) on 16 vCPUs, summing to 12 h.", "HSE06 single point (34 atoms, 3×3×3 k-mesh, spin-polarised): 52 min on 16 vCPUs (Intel Xeon).", "HSE06 DFPT permittivity and Born charges with their ground state (34 atoms, 3×3×3 k-mesh, further k-points of its own for the field's response, spin-polarised): 45 min on 32 vCPUs (Intel Xeon).", "PBEsol+U single point, 4 runs (spin-polarised): from 36 s (34 atoms, 108 k-points) to 4.0 min (68 atoms, 60 k-points) on 16 vCPUs, summing to 6.6 min.", "PBEsol+U search for the lowest filling of the orbitals (68 atoms, 4 k-points, spin-polarised, light settings): 7.2 min on 16 vCPUs (Intel Xeon).", "PBEsol+U relaxation (68 atoms, 12 k-points, spin-polarised, 8 steps): 2.4 min on 16 vCPUs (Intel Xeon).", "PBEsol+U single point with band energies, 2 runs (34 atoms, 108 k-points, spin-polarised): 2.6 min (bands at 94 k-points) and 2.6 min (bands at 120 k-points) on 16 vCPUs (Intel Xeon).", "PBEsol+U DFPT Γ-point phonons, permittivity and Born charges with their ground state (34 atoms, 60 k-points, further k-points of its own for the field's response, spin-polarised): 68 min on 16 vCPUs (Intel Xeon).", "PBEsol+U single point with Berry-phase polarisation, 13 runs (34 atoms, 4×4×4 k-mesh, spin-polarised): 28 s to 2.2 min each on 16 vCPUs, summing to 20 min.", "Together these used 294 vCPU-hours."]}}